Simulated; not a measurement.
{"formula": "BaB4O7", "space_group": "Pnma", "property": "dielectric response", "method": {"name": "r²SCAN perturbation theory, at 0 K", "program": "dft", "known_error": "In our tests against measurements, in r²SCAN, electronic permittivities of main-group and closed-shell compounds were typically 4% too high (65 crystals), and static ones under 20 were 4% off (85, mostly measured at room temperature)."}, "notes": ["The indices and the reflectance, at normal incidence, hold well below the gap and above the vibrations, and the polarisability is by Clausius and Mossotti's relation. A single permittivity is a mean over directions, and the single index and the reflectance follow from the mean electronic permittivity. The principal indices are listed lowest first, and the birefringence is their spread.", "Tensors have x along a and y in the plane of a and b, and a Born tensor is that of the atom at its site's listed position, with a row for each direction of the field. An element's sites are numbered in the structure's order.", "The listed frequencies are harmonic, at Γ and transverse, with each degenerate set given once. Stability away from Γ wasn't calculated.", "The remaining notes are on the crystal's structure and ground state.", "The measured crystal that matches it was made under high pressure, and may be only metastable at normal pressure.", "The gap in r²SCAN is typically 20 to 30% too narrow, by our tests."], "values": {"static_permittivity": 9.03, "electronic_permittivity": 3.15, "ionic_permittivity": 5.87, "refractive_index": 1.77, "principal_refractive_indices": [1.773, 1.774, 1.778], "birefringence": 0.005, "reflectance_below_the_gap": 0.078, "electronic_polarisability_Å3_per_formula_unit": 10.6, "static_permittivity_tensor": [[9.35, 0, 0], [0, 8.43, 0], [0, 0, 9.29]], "electronic_permittivity_tensor": [[3.16, 0, 0], [0, 3.14, 0], [0, 0, 3.15]], "born_charges_e": [{"site": "Ba", "mean": 2.82, "tensor": [[2.87, 0, -0.05], [0, 2.76, 0], [-0.05, 0, 2.83]]}, {"site": "B1", "mean": 2.62, "tensor": [[2.69, -0.02, -0.12], [0.07, 2.69, 0.14], [0.05, -0.01, 2.49]]}, {"site": "B2", "mean": 2.59, "tensor": [[2.53, -0.23, 0.04], [-0.12, 2.65, -0.02], [0.01, -0.06, 2.59]]}, {"site": "O1", "mean": -1.9, "tensor": [[-1.49, 0, 0.15], [0, -2.77, 0], [0.17, 0, -1.43]]}, {"site": "O2", "mean": -1.92, "tensor": [[-2.37, 0.62, 0.2], [0.52, -1.91, 0.05], [0.21, 0.01, -1.48]]}, {"site": "O3", "mean": -1.87, "tensor": [[-1.56, 0.23, 0.3], [0.21, -1.89, -0.49], [0.25, -0.49, -2.17]]}, {"site": "O4", "mean": -1.88, "tensor": [[-1.99, 0.37, 0.24], [0.37, -1.55, 0.29], [0.14, 0.34, -2.12]]}], "infrared_active_frequencies_cm-1": [102, 119, 142, 143, 151, 176, 254, 268, 269, 304, 311, 336, 361, 399, 407, 411, 454, 461, 492, 496, 503, 581, 601, 606, 624, 626, 649, 672, 699, 744, 747, 757, 761, 780, 789, 855, 867, 878, 918, 936, 950, 951, 963, 989, 1017, 1031, 1053, 1053, 1220, 1225, 1228, 1347], "permittivity_that_each_adds": [0.0, 0.04, 1.05, 0.9, 0.84, 0.07, 0.01, 0.0, 0.0, 0.0, 0.01, 0.01, 0.02, 0.01, 0.0, 0.02, 0.0, 0.02, 0.04, 0.01, 0.02, 0.0, 0.36, 0.05, 0.01, 0.13, 0.11, 0.06, 0.11, 0.03, 0.18, 0.49, 0.15, 0.03, 0.01, 0.1, 0.15, 0.05, 0.0, 0.04, 0.0, 0.15, 0.1, 0.18, 0.02, 0.01, 0.0, 0.11, 0.05, 0.0, 0.1, 0.0], "other_optical_frequencies_cm-1": [85, 93, 95, 102, 107, 127, 135, 165, 171, 173, 187, 212, 217, 225, 240, 257, 269, 278, 284, 319, 336, 340, 356, 383, 394, 395, 395, 416, 444, 455, 456, 469, 481, 482, 517, 551, 555, 560, 567, 569, 571, 572, 596, 596, 621, 627, 631, 639, 649, 671, 671, 677, 684, 709, 709, 713, 737, 774, 787, 791, 792, 793, 865, 870, 884, 903, 922, 927, 935, 951, 972, 980, 985, 995, 995, 1018, 1029, 1071, 1080, 1094, 1106, 1114, 1118, 1134, 1144, 1167, 1185, 1190, 1214], "highest_polar_longitudinal_frequency_cm-1": 1348}, "measured": ["Measured on BaB4O7 (P21/c): refractive index 1.666 (powder, at 589 nm, greatest principal value, grain immersion in white light).", "Measured on BaB4O7 (P21/c): refractive index 1.594 (powder, at 589 nm, least principal value, grain immersion in white light)."], "structure": {"cell": {"a": 9.014, "b": 10.997, "c": 4.306}, "sites": [["Ba", "4c", 0.1473, 0.25, 0.2297], ["B", "8d", 0.0894, 0.6264, 0.2062], ["B", "8d", 0.1578, 0.0005, 0.7216], ["O", "4c", 0.3665, 0.25, 0.7861], ["O", "8d", 0.0634, 0.1045, 0.7041], ["O", "8d", 0.1089, 0.6059, 0.8748], ["O", "8d", 0.1957, 0.538, 0.3777]], "relaxed_in": "r²SCAN", "starting_structure": "a measured one from the Crystallography Open Database"}, "ground_state": {"method": "r²SCAN", "program": "dft", "energy_above_hull_meV_per_atom": 0, "magnetic_order": "none"}, "notes_on_the_results": {"notes": ["Of the 5.87 that the ions add to the mean permittivity, 1.05 comes from the vibration at 142 cm⁻¹ (kinetic energy 52% Ba, 36% O and 12% B), 0.90 from that at 143 cm⁻¹ (55% Ba, 34% O and 11% B) and 0.84 from that at 151 cm⁻¹ (48% Ba, 39% O and 12% B). The polar vibrations' mean frequency, weighted by what each adds and taken over inverse squares, is 203 cm⁻¹.", "The lowest optical vibration's kinetic energy is 92% Ba, and the highest one's 66% B and 34% O.", "The structure's symmetry forbids piezoelectricity."]}, "run_times": {"this_property": ["r²SCAN DFPT Γ-point phonons, permittivity and Born charges with their ground state (48 atoms, 24 k-points, further k-points of its own for the field's response): 1.9 min on 16 vCPUs (AMD EPYC)."]}}